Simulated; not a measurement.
{"step": "IrO(EtCp)* → Ir(EtCp)* + O*", "abbreviations": {"EtCp": "ethylcyclopentadienyl, C7H9"}, "face": "Ir(211)", "about": "Part of a network of reactions for the thermal atomic layer deposition of Ir on itself. The slab was cut from the crystal at rev-vdW-DF2's lattice (a = 3.859 Å), and is 8.5 Å thick, with its lowest 50% of atoms held. It has (111) terraces three atoms wide, between (100) steps. In rev-vdW-DF2's tests of this slab with Cl, CO and an adatom, a finer k-mesh than the energies' moved an energy of adsorption by up to 0.008 eV (0.4%), a wider cell (where the site was the same) by 0.009 eV (0.5%), and more held layers by 0.02 eV (1.2%), where the percentages are of those energies' mean size.", "method": "Plane-wave PAW DFT in our DFT code. rev-vdW-DF2 made the structures and vibrations, from starts that learned potentials proposed, and r²SCAN+rVV10, optB88-vdW and RPBE are single points on those structures. optB88-vdW is close kin to rev-vdW-DF2, so their agreement shows little, and RPBE has no dispersion, so it binds large fragments too weakly. A star marks what is adsorbed. Each fragment is alone in its cell on a clean face, where a film that grows is crowded and rough. Energies are electronic, with no zero-point energy unless they say so. The slab is Ir72, with its lowest 36 atoms held, in a cell of 1.09 nm² by 25 Å, with a dipole correction. Its k-mesh is 2×2 shifted for structures and 3×3 shifted for energies, which are extrapolated from a Gaussian smearing of 0.2 eV. Each energy had a search for lower electronic states. rev-vdW-DF2's also tested for a magnet, and the other methods have spin only where it found one. Wavenumbers are with the slab held still, so by the reduced mass the stretch of a bond to one of its atoms is too low, by up to about half where that atom is much the lighter. Reactants and products are each at their lowest found, and apart, from runs that aren't among those timed here. Atoms count as bonded within 1.22 times the sum of their covalent radii plus 0.1 Å, and hollows of different stacking aren't told apart.", "search": "The learned potential PET-MAD began 18 scans and 40 guesses with the bonds half made, and refined the lowest, which it also tried at 24 other places. Another learned potential climbed from 32 copies of the lowest tops. DFT tried 2 of the lowest paths, and a lower one may exist. Moves between sites and conformers are taken to be faster than the step. One calculator jumped between all these structures, which is the likely cause of any warning on its trajectory's energy.", "known_errors": ["Against 15 barriers of small molecules on Ru, Rh, Ir and NiAl, derived from measurements (three are those of functionals that match molecular beams, one of them RPBE), the mean absolute error was 0.41 eV (46% of the mean size) in rev-vdW-DF2, 0.50 (55%) in r²SCAN+rVV10, 0.35 (39%) in optB88-vdW and 0.16 (18%) in RPBE. On average rev-vdW-DF2 put the 7 from the gas 0.56 eV (77%) too low, the 5 splittings on the surface 0.29 eV (31%) too low and the 3 recombinations 0.28 eV (22%) too high. In rev-vdW-DF2, 29 differences between them of over 0.2 eV (0.87 on average) were 58% off, and 86% had the right sign. So rev-vdW-DF2 missed our pass mark (0.2 eV and 25%, with differences under 50% off and 85% right in sign). RPBE met it. Trends between faces are barely tested. No measured case had a halogen, a precursor or a large ligand, or was on Mo or a silicide.", "In all 26 whole reactions that were checked against tabulated enthalpies (of metal halides, carbonyls and RuO₄), all four methods put the way from the gaseous precursor to the film too far uphill, by a mean 1.6 to 1.9 eV a molecule (47% to 57% of the mean size). Their spread doesn't show this error, and how it's shared among the steps is unknown.", "A random 162 steps were searched again on PET-MAD alone, about three times as hard and from another seed. In rev-vdW-DF2 its top was over 0.1 eV lower (about 14% of a typical barrier) in 24, and that much higher in 11. Only 10 of the lower ones were converged saddles that lead to the products, and those were at most 0.5 eV lower.", "As a test of the program alone, VASP made r²SCAN+rVV10 single points on the same structures for 1099 steps of smaller fragments without spin. Its barriers differed from our DFT code's by a mean 0.004 eV (0.6% of their mean size), and by at most 0.03."], "outcome": "The top is a saddle that was converged on DFT's forces, with a negative curvature along its mode. DFT relaxations from its two sides gave the structures before and after it. Those could stop at 0.05 eV/Å, so either may be a shelf and no true minimum.", "top_above_the_reactants_eV": {"rev-vdW-DF2": 0.35, "r²SCAN+rVV10": 0.39, "optB88-vdW": 0.34, "RPBE": 0.4, "range": "0.06 eV, 16% of their mean size (0.05 eV without RPBE)"}, "reaction_energy_eV": {"rev-vdW-DF2": -0.93, "r²SCAN+rVV10": -0.98, "optB88-vdW": -0.93, "RPBE": -1.01, "range": "0.08 eV, 8% of their mean size (0.05 eV without RPBE)", "signs": "agree"}, "rates": {"about": "By transition-state theory, at kT/h over the highest in free energy of the top and the two sides, with no tunnelling, diffusion or count of equivalent paths. Where two fragments meet, a constant is per site, and is to be multiplied by both coverages. The adsorbate's atoms vibrate harmonically on a rigid slab, with imaginary modes and those under 50 cm⁻¹ raised to that, which understates the entropy of what is loosely bound.", "°C": [200, 300, 400], "forward": {"rev-vdW-DF2_zero_point_change_to_the_top_eV": -0.03, "rev-vdW-DF2_prefactor_over_the_top_at_300_°C_per_s": "4.1e+12", "log10_rate_constant_per_s": {"rev-vdW-DF2": [9.1, 9.8, 10.2], "r²SCAN+rVV10": [8.8, 9.5, 10.0], "optB88-vdW": [9.3, 9.9, 10.3], "RPBE": [8.6, 9.4, 9.9], "range": [0.7, 0.5, 0.4], "range_without_RPBE": [0.5, 0.4, 0.3]}}, "backward": {"rev-vdW-DF2_zero_point_change_to_the_top_eV": -0.02, "rev-vdW-DF2_prefactor_over_the_top_at_300_°C_per_s": "5.1e+12", "log10_rate_constant_per_s": {"rev-vdW-DF2": [-0.8, 1.6, 3.3], "r²SCAN+rVV10": [-1.7, 0.8, 2.6], "optB88-vdW": [-0.6, 1.7, 3.4], "RPBE": [-2.1, 0.5, 2.3], "range": [1.5, 1.2, 1.1], "range_without_RPBE": [1.1, 0.9, 0.8]}}}, "in_rev-vdW-DF2": {"apart": {"IrO(EtCp)*": "Ir to 5 Ir; C to 1 Ir (×4); O to 1 Ir", "Ir(EtCp)*": "Ir to 5 Ir; C to 1 Ir (×4)", "O*": "O to 2 Ir"}, "along_the_path": {"before": {"eV_against_the_top_on_the_structures_mesh": -0.09, "parting_Ir1–O18_Å": 2.06, "bonded": "Ir to 5 Ir; C to 1 Ir (×4); O to 2 Ir"}, "top": {"eV_against_the_top_on_the_structures_mesh": 0.0, "parting_Ir1–O18_Å": 2.45, "bonded": "Ir to 5 Ir; C to 1 Ir (×4); O to 2 Ir"}, "after": {"eV_against_the_top_on_the_structures_mesh": -0.17, "parting_Ir1–O18_Å": 3.02, "bonded": "Ir to 5 Ir; C to 1 Ir (×4); O to 3 Ir"}}, "at_the_top": {"bonds_to_the_slab_Å": {"Ir1–Ir(s)": [2.55, 2.57, 2.61, 2.7, 2.72], "C9–Ir(s)": [2.31], "C10–Ir(s)": [2.19], "C12–Ir(s)": [2.2], "C14–Ir(s)": [2.24], "O18–Ir(s)": [2.05, 2.08]}, "own_bonds_Å": {"C2–C6": 1.53, "C6–C9": 1.51, "C9–C10": 1.44, "C10–C12": 1.49, "C12–C14": 1.43, "Ir1–C16": 2.09, "C9–C16": 1.49, "C14–C16": 1.48}, "bader_charge_e": -0.66, "bader_charges_e": {"Ir1": 0.23, "C2": 0.02, "C6": 0.07, "C9": -0.07, "C10": -0.09, "C12": -0.09, "C14": -0.09, "C16": -0.13, "O18": -0.79}, "work_function_eV": {"clean": 5.53, "with_it": 4.4}, "d_band_centre_of_the_bonded_atoms_when_clean_eV": -2.13, "largest_move_of_a_slab_atom_Å": 0.18, "wavenumbers_cm-1": "167i 69 85 102 116 126 139 152 166 211 261 286 337 364 396 427 467 576 602 647 753 761 786 823 830 866 898 940 952 957 1027 1037 1043 1127 1173 1233 1255 1281 1302 1336 1360 1382 1402 1438 1440 2880 2920 2929 2996 3007 3011 3080 3094 3110", "structure_Å": "Ir1 0.00 0.00 0.71; C2 -2.23 1.89 2.86; H3 -2.80 2.64 3.43; H4 -1.18 1.97 3.18; H5 -2.28 2.16 1.80; C6 -2.80 0.50 3.10; H7 -3.86 0.46 2.79; H8 -2.79 0.27 4.18; C9 -2.05 -0.62 2.42; C10 -2.62 -1.90 2.06; H11 -3.65 -2.18 2.29; C12 -1.52 -2.91 2.04; H13 -1.71 -3.97 2.23; C14 -0.30 -2.23 2.36; H15 0.60 -2.71 2.76; C16 -0.58 -0.79 2.56; H17 -0.04 -0.24 3.34; O18 2.30 0.81 0.89; Ir(s) -1.10 0.97 -1.40; Ir(s) 1.05 -0.85 -1.45; Ir(s) 1.35 1.79 -0.63; Ir(s) -2.52 -0.82 0.16; Ir(s) -0.40 -2.64 0.16; Ir(s) 3.47 0.03 -0.65"}}, "notes_on_the_results": {"doubts": ["IrO(EtCp)* has a ring that lies on the slab, and holds its Ir by only one carbon, so it's well on the way to splitting.", "Ir(EtCp)* has a ring that lies on the slab, and holds its Ir by only one carbon, so it's well on the way to splitting."]}, "run_times": ["a search for a fragment's poses with the learned potential PET-MAD (90 atoms): 907 s on 16 vCPUs (AMD EPYC).", "a search for a step's saddles with the learned potential PET-MAD (90 atoms): 1,967 s on 16 vCPUs (Intel Xeon).", "rev-vdW-DF2 search for a saddle and its ends in our DFT code, with the learned potential PET-MAD choosing the steps (90 atoms): 6,546 s on 16 vCPUs (Intel Xeon).", "rev-vdW-DF2 relaxation of a slab in our DFT code (72 atoms): 37 s on 16 vCPUs (AMD EPYC).", "rev-vdW-DF2 single point on a slab in our DFT code, with a search for lower electronic states, 3 runs (72 to 90 atoms): 23 to 508 s each on 16 vCPUs (AMD EPYC, Intel Xeon).", "r²SCAN+rVV10 single point on a slab in our DFT code, with a search for lower electronic states, 2 runs (72 to 90 atoms): 120 to 291 s each on 16 vCPUs (AMD EPYC, Intel Xeon).", "optB88-vdW single point on a slab in our DFT code, with a search for lower electronic states, 2 runs (72 to 90 atoms): 48 to 66 s each on 16 vCPUs (AMD EPYC).", "RPBE single point on a slab in our DFT code, with a search for lower electronic states, 2 runs (72 to 90 atoms): 37 to 215 s each on 16 vCPUs (AMD EPYC, Intel Xeon).", "searches for saddles and their ends with a learned potential, and not DFT (90 atoms): 24 s on one shared H100.", "rev-vdW-DF2 force constants of an adsorbate by finite differences in our DFT code, 3 runs (90 atoms): 597 to 1,101 s each on 16 vCPUs (AMD EPYC, Intel Xeon)."]}